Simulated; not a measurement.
{"formula": "SrPtAgGa2", "space_group": "P4/nmm", "property": "electric field gradients and quadrupole couplings", "method": {"name": "r²SCAN", "program": "dft", "known_error": "These runs use's own PAW data, which differ from the ground state's."}, "notes": ["The gradients are for atoms at rest. Vzz is the tensor's principal value of largest size. A coupling is the size of eQVzz/h, for the isotope's tabulated quadrupole moment Q (Stone, IAEA, INDC(NDS)-0833, 2021). A site's number counts its element's sites in the structure's order.", "Spin–orbit coupling is left out, which can move the gradients at and beside Pt. In our tests it moved some heavy elements' by next to nothing, and Bi's in Bi₂Se₃ by over half.", "We haven't compared a gradient at Pt with measurement, so the known error doesn't cover it."], "caution": "Some of these results are doubtful; see the notes after them.", "values": {"sites": {"Sr": {"Vzz_1e21_V_per_m2": 3.02, "asymmetry": 0.0, "isotope": "87Sr", "quadrupole_coupling_size_MHz": 22.3, "highest_NQR_line_MHz": 3.71}, "Pt": {"Vzz_1e21_V_per_m2": -1.87, "asymmetry": 0.0, "Vzz_axis": "along c (towards a neighbouring Ga)"}, "Ag": {"Vzz_1e21_V_per_m2": 4.25, "asymmetry": 0.0}, "Ga1": {"Vzz_1e21_V_per_m2": null}, "Ga2": {"Vzz_1e21_V_per_m2": -3.62, "asymmetry": 0.0, "isotope": "69Ga", "quadrupole_coupling_size_MHz": 15.0, "highest_NQR_line_MHz": 7.48}}}, "structure": {"origin_choice": 2, "cell": {"a": 4.467, "c": 10.399}, "sites": [["Sr", "2c", 0.25, 0.25, 0.257], ["Pt", "2c", 0.25, 0.25, 0.6208], ["Ag", "2a", 0.75, 0.25, 0], ["Ga", "2b", 0.75, 0.25, 0.5], ["Ga", "2c", 0.25, 0.25, 0.8604]], "relaxed_in": "r²SCAN", "starting_structure": "a calculated one from the Open Quantum Materials Database"}, "ground_state": {"method": "r²SCAN", "program": "dft", "energy_above_hull_meV_per_atom": 10, "magnetic_order": "none"}, "notes_on_the_results": {"notes": ["In 10²¹ V/m², Vzz comes out as −0.12 (asymmetry 0.00) at Ga1. That isn't given as a value, since it changes much with the k-points.", "At Pt, a coarser mesh of k-points changes the gradient by 9%.", "By Löwdin's projections in the DFT code, Pt's d orbitals hold 9.02 electrons, and dxy + dx²−y² − (dxz + dyz)/2 − dz² is −0.01, with z along the axis of Vzz. These counts move charge from anions to cations, so they compare only between sites with like neighbours, and to about 0.03 electron. A positive imbalance makes Vzz more positive, but uneven p orbitals, which aren't counted, often outweigh it.", "The gradient at Pt is what is left of large parts that cancel.", "At Sr, Ag and Ga2, a coarser mesh of k-points may change the gradient by up to a quarter, or by 0.04 × 10²¹ V/m² where it is small."]}, "run_times": {"this_property": ["r²SCAN single point with electric field gradients (10 atoms, 1,960 k-points): 58 s on 4 vCPUs (Intel Xeon).", "r²SCAN single point with electric field gradients on a coarser k-mesh as a check (10 atoms, 864 k-points): 66 s on 4 vCPUs (Intel Xeon).", "r²SCAN single point (10 atoms, 432 k-points): 29 s on 4 vCPUs (AMD EPYC).", "Together these used 10 vCPU-minutes."]}}